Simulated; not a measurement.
{"formula": "FeGe", "space_group": "P6/mmm", "property": "relaxed structure and ground state", "method": {"name": "BLYP", "program": "dft", "in_general": "The crystal is relaxed with density functional theory in a plane-wave PAW code, using BLYP, a GGA functional, with spin. DFT starts from a learned potential's guess (PET-MAD or PET-OMat) where that lies near the starting structure, and from the starting structure too where the guess goes far. A few collinear magnetic orders are tried wherever a moment survives, and the relaxation keeps the starting symmetry unless such an order lowers it. All this is at 0 K, for perfectly ordered crystals, without zero-point energy, spin–orbit coupling, a Hubbard U or long-range dispersion forces."}, "values": {"volume_Å3_per_atom": 15.23, "density_g_per_cm3": 7.0, "formation_energy_eV_per_atom": 0.006, "band_gap_eV": 0.0, "magnetic_order": "antiferromagnetic", "net_spin_moment_μB_per_formula_unit": 0.0, "largest_atomic_spin_moment_μB": 1.58}, "structure": {"cell": {"a": 5.045, "c": 4.145}, "sites": [["Fe", "3f", 0.5, 0, 0], ["Ge", "1a", 0, 0, 0], ["Ge", "2d", "1/3", "2/3", 0.5]], "relaxed_in": "BLYP", "starting_structure": "a calculated one from the Materials Project", "before_relaxation": {"space_group": "P6/mmm", "cell": {"a": 4.998, "c": 4.116}, "sites": [["Fe", "3f", 0.5, 0, 0], ["Ge", "1a", 0, 0, 0], ["Ge", "2d", "1/3", "2/3", 0.5]]}}, "notes_on_the_results": {"notes": ["Relaxed FeGe: space group P6/mmm, 6 atoms in the primitive cell, 15.23 Å³ per atom, 7.00 g/cm³", "Neighbours: Fe has 4 Fe at 2.52 Å and 6 Ge (2 at 2.52 and 4 at 2.53 Å). Ge1 has 6 Fe at 2.52 Å. Ge2 has 6 Fe at 2.53 Å and 3 Ge at 2.91 Å.", "Formation energy: 0.006 eV per atom, from ferromagnetic bcc Fe (space group Im-3m) and Ge (space group Fd-3m).", "Magnetism: antiferromagnetic, with no net moment. Spins are parallel out to 2.52 Å, and opposed in all of the Fe–Fe pairs at 4.14 Å and in none at 4.37 Å. The spins form alternating (001) layers, 4.1 Å apart. The moments within atomic spheres, whose radii are about 0.4 of each atom's shortest bond and so grow with it, are Fe ±1.58, Ge1 ±0.09 μB.", "This is the lowest state found from 14 collinear starts. On the structure relaxed from parallel spins, rougher runs with fewer k-points give the states these energies in meV per Fe, by the share of Fe–Fe pairs that are opposed: this order (none at 2.52 Å, all at 4.13 Å and none at 4.37 Å), −13.2; parallel, 0; 1/3 at 2.52 Å, all at 4.13 Å and 2/3 at 4.37 Å, +62; 1/3 at 2.52 Å, none at 4.13 Å and 2/3 at 4.37 Å, +73. With each relaxed and with the full k-points, this state lies 15.0 meV per Fe below parallel spins. The list leaves out further states, from +91 up.", "Band gap (BLYP): none, so it is a metal. The density of states at the Fermi level, averaged over about 0.1 eV, is 0.80 per eV per atom."]}, "run_times": {"this_calculation": ["BLYP single point, 21 runs: from 4 s (6 atoms, 441 k-points, light settings) to 32 s (12 atoms, 216 k-points, spin-polarised, light settings) on 4 vCPUs (AMD EPYC), summing to 4.0 min.", "BLYP single point, 2 runs (12 atoms, spin-polarised): 9 s (480 k-points) and 15 s (500 k-points) on 16 vCPUs (AMD EPYC).", "BLYP relaxation (6 atoms, 576 k-points, spin-polarised, 6 steps): 20 s on 4 vCPUs (AMD EPYC).", "BLYP relaxation, 4 runs (spin-polarised): from 10 s (6 atoms, 1,200 k-points, 4 steps) to 23 s (12 atoms, 256 k-points, 7 steps) on 16 vCPUs, summing to 67 s.", "BLYP single point with band energies (12 atoms, 600 k-points, bands at 125 k-points, spin-polarised): 15 s on 16 vCPUs (Intel Xeon).", "Together these used 45 vCPU-minutes."]}}